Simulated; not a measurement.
{"material": "amorphous Tm₀.₉Ga₀.₁O₁.₅ on GaN", "family": "amorphous insulators on GaN and silicon carbide", "design": {"channel": "GaN", "host": "Tm", "guest": "Ga", "share": 0.1, "nitrogen": 0}, "what": "one cell of amorphous Tm₀.₉Ga₀.₁O₁.₅", "formula": "Ga4Tm36O60", "method": "Quenched from the melt with the learned potential PET-MAD, which also gave the vibrations, and relaxed with its cell in r²SCAN (our DFT code). The gap with vibrations is from one snapshot, so its difference from the gap at rest is noisy. A gap is at Γ. It passes over one filled level for every 20 anions, and up to as many empty ones that are spread over fewer than ten atoms. The optical permittivity is from r²SCAN in VASP.", "check_against_measurements": {"summary": "Barriers for holes were compared with 18 photoemission values from three groups, mostly of simple oxides on GaN. A change of insulator within one group's values was 0.63 eV off, against 1.03 eV for predicting no change, but among the metal oxides alone it was hardly better than predicting no change. Barriers for electrons failed the same check (1.6 eV off, no better than no change), and oxynitrides, the interface's own dipole and the other properties are unchecked.", "properties": {"barrier for holes": {"bar": "missed, with an error in a change of 0.63 eV, where 0.5 was allowed and predicting no change gives 1.03", "least_change_taken_as_resolved": "0.65 eV"}}, "failed": {"barrier for electrons": "an error in a change of 1.63 eV, against a bar of 0.50 and 1.60 for predicting no change"}}, "known_limit": "Against 12 measured cases on GaN and SiC, ten of this method's conduction edges were within about 0.8 eV, as often high as low. MgO's was about 3 eV too low, and that of an oxide of Al and Ti 1.5 eV too high. So a change in the barrier for electrons between insulators was no better than predicting none. Where our DFT code holds a lanthanide's 4f shell in the core, it uses pslibrary's PAW files with an added f projector. That projector was set by agreement with VASP, so a repeat in VASP isn't wholly independent.", "caveats": ["The learned potential treated Tm as Lu. DFT has Tm with its 4f shell in the core, so the edges leave out any 4f levels.", "By our own rule, a cell is partly crystallised if its cations' strongest Bragg peak is over half a perfect crystal's. Glassy ones have 0.15 to 0.4 of it, and some lie between.", "The hybrid's gaps of these glasses can miss those of real films by about 2 eV either way. Silica's is 9.9 eV against a measured 8.9 (Afanas'ev and Stesmans, 2000), and MgO's barriers on GaN are 2.3 eV for holes and 0.1 for electrons, against a measured 1.2 and 2.8 (Supardan and colleagues, 2019)."], "quench_ps": 13.8, "partly_crystallised": false, "density_g_cm3": 8.558, "optical_permittivity_zz": 3.666, "gap_ev": {"r2scan": 3.636, "hse06": 4.659, "dielectric_dependent_pbe0": 5.598, "dielectric_dependent_pbe0_with_vibrations": 5.174}, "cations": {"Ga": {"anions_around": 4.5, "median_bond_angstrom": 1.878}, "Tm": {"anions_around": 6.139, "median_bond_angstrom": 2.23}}, "largest_force_left_ev_angstrom": 0.026, "structure_from_learned_potential": {"lattice_angstrom": [[11.232, 0.0, 0.0], [0.0, 11.232, 0.0], [0.0, 0.0, 11.232]], "sites_fractional": [["O", 0.7325, 0.5335, 0.3925], ["Tm", 0.171, 0.5946, 0.3479], ["Tm", 0.1189, 0.5229, 0.7495], ["Tm", 0.637, 0.0271, 0.6076], ["O", 0.9769, 0.4112, 0.8068], ["O", 0.3645, 0.4746, 0.5009], ["O", 0.0342, 0.1551, 0.9026], ["Tm", 0.5951, 0.9833, 0.9515], ["Tm", 0.9635, 0.0059, 0.0194], ["Tm", 0.2003, 0.1948, 0.9922], ["O", 0.7769, 0.9296, 0.0251], ["O", 0.4226, 0.071, 0.9915], ["Tm", 0.0938, 0.0242, 0.7365], ["Tm", 0.6349, 0.4702, 0.2291], ["O", 0.7723, 0.3291, 0.2625], ["O", 0.606, 0.4229, 0.6196], ["O", 0.4544, 0.9307, 0.8095], ["O", 0.8783, 0.3635, 0.5181], ["Tm", 0.6837, 0.3562, 0.4637], ["O", 0.8801, 0.1159, 0.1508], ["Tm", 0.8764, 0.7852, 0.7378], ["Ga", 0.3683, 0.3585, 0.3749], ["O", 0.2088, 0.5806, 0.9125], ["O", 0.4635, 0.5669, 0.7923], ["O", 0.6985, 0.4561, 0.8383], ["Tm", 0.0867, 0.7367, 0.9582], ["O", 0.2458, 0.0722, 0.8462], ["Tm", 0.4112, 0.3952, 0.6674], ["O", 0.5365, 0.6214, 0.3083], ["Tm", 0.4686, 0.7306, 0.1688], ["O", 0.5012, 0.3074, 0.8251], ["O", 0.539, 0.8027, 0.9984], ["Tm", 0.9052, 0.5472, 0.4883], ["O", 0.3698, 0.18, 0.2871], ["O", 0.2093, 0.0002, 0.3619], ["O", 0.1243, 0.3115, 0.1316], ["O", 0.6135, 0.0903, 0.7835], ["Tm", 0.8954, 0.1729, 0.4846], ["O", 0.6618, 0.8111, 0.2309], ["O", 0.5883, 0.3379, 0.0904], ["O", 0.9916, 0.6522, 0.8137], ["Tm", 0.2447, 0.4774, 0.0877], ["Tm", 0.4629, 0.2025, 0.1277], ["O", 0.5445, 0.7081, 0.5638], ["Tm", 0.7495, 0.9863, 0.216], ["O", 0.5302, 0.3527, 0.3465], ["Ga", 0.9364, 0.2844, 0.899], ["O", 0.8094, 0.6438, 0.6176], ["O", 0.1659, 0.0594, 0.1151], ["Ga", 0.8719, 0.8825, 0.4873], ["O", 0.2515, 0.987, 0.6119], ["O", 0.3272, 0.7431, 0.2977], ["Tm", 0.6741, 0.7121, 0.4089], ["O", 0.2743, 0.7343, 0.5466], ["O", 0.2243, 0.3674, 0.7075], ["O", 0.9905, 0.5308, 0.3097], ["O", 0.0893, 0.5215, 0.5459], ["O", 0.8603, 0.7516, 0.3886], ["O", 0.2498, 0.8137, 0.8201], ["Tm", 0.4111, 0.6444, 0.4498], ["O", 0.3019, 0.8299, 0.0484], ["O", 0.0928, 0.7722, 0.3427], ["O", 0.9028, 0.6671, 0.0426], ["O", 0.717, 0.1916, 0.5674], ["O", 0.6253, 0.0932, 0.1237], ["Tm", 0.8563, 0.5342, 0.9121], ["Tm", 0.3719, 0.688, 0.9065], ["Tm", 0.9622, 0.7029, 0.2189], ["Tm", 0.7529, 0.2415, 0.0838], ["O", 0.4369, 0.2032, 0.6131], ["Tm", 0.5353, 0.4555, 0.952], ["Tm", 0.1744, 0.1736, 0.2755], ["O", 0.0005, 0.8851, 0.5933], ["Tm", 0.7202, 0.7426, 0.0314], ["O", 0.8282, 0.0116, 0.3964], ["Tm", 0.9598, 0.3626, 0.2256], ["O", 0.8939, 0.3784, 0.0372], ["O", 0.283, 0.4588, 0.2747], ["Tm", 0.1093, 0.3245, 0.5572], ["Tm", 0.6433, 0.5971, 0.7036], ["O", 0.9972, 0.9004, 0.8564], ["Tm", 0.1989, 0.8753, 0.2066], ["O", 0.249, 0.2619, 0.4509], ["O", 0.6652, 0.5653, 0.0667], ["O", 0.135, 0.6314, 0.1502], ["O", 0.7599, 0.8886, 0.6097], ["O", 0.7405, 0.7035, 0.8451], ["O", 0.4834, 0.9613, 0.5259], ["Tm", 0.4242, 0.1362, 0.7891], ["O", 0.4129, 0.5789, 0.0594], ["O", 0.7888, 0.2144, 0.893], ["O", 0.3442, 0.32, 0.023], ["Tm", 0.6773, 0.282, 0.7512], ["Tm", 0.3537, 0.0945, 0.4764], ["Ga", 0.3204, 0.9389, 0.9208], ["O", 0.0254, 0.1583, 0.6182], ["Tm", 0.1565, 0.8673, 0.4893], ["O", 0.0314, 0.8554, 0.1143], ["O", 0.0232, 0.2452, 0.3647], ["Tm", 0.3844, 0.8505, 0.6515]]}, "structure_after_r2scan": {"lattice_angstrom": [[11.662, -0.026, -0.091], [-0.026, 11.04, 0.05], [-0.091, 0.05, 11.033]], "sites_fractional": [["O", 0.7401, 0.5321, 0.3894], ["Tm", 0.1755, 0.5694, 0.4221], ["Tm", 0.1158, 0.5243, 0.767], ["Tm", 0.6624, 0.0188, 0.579], ["O", 0.9981, 0.3999, 0.8475], ["O", 0.3238, 0.4574, 0.5196], ["O", 0.0276, 0.1442, 0.9159], ["Tm", 0.5965, 0.9776, 0.9333], ["Tm", 0.9351, 0.0017, 0.0199], ["Tm", 0.1904, 0.2637, 0.9411], ["O", 0.7642, 0.9293, 0.0288], ["O", 0.4314, 0.0586, 0.947], ["Tm", 0.09, 0.0191, 0.7635], ["Tm", 0.6297, 0.4705, 0.228], ["O", 0.7503, 0.3205, 0.2638], ["O", 0.5969, 0.4133, 0.6225], ["O", 0.4447, 0.8737, 0.7754], ["O", 0.8759, 0.3536, 0.4797], ["Tm", 0.686, 0.3531, 0.462], ["O", 0.8562, 0.1204, 0.1458], ["Tm", 0.8707, 0.7731, 0.7367], ["Ga", 0.3594, 0.3532, 0.3676], ["O", 0.2155, 0.6169, 0.9063], ["O", 0.4665, 0.5728, 0.7955], ["O", 0.6975, 0.4449, 0.8433], ["Tm", 0.0802, 0.7506, 0.9602], ["O", 0.24, 0.1157, 0.826], ["Tm", 0.4128, 0.4011, 0.6892], ["O", 0.5539, 0.6302, 0.2969], ["Tm", 0.4813, 0.7556, 0.1706], ["O", 0.497, 0.2906, 0.8264], ["O", 0.5506, 0.8013, 0.9915], ["Tm", 0.9077, 0.5362, 0.4889], ["O", 0.3797, 0.1993, 0.2781], ["O", 0.2141, 0.994, 0.352], ["O", 0.1197, 0.3319, 0.1277], ["O", 0.6024, 0.0687, 0.7526], ["Tm", 0.9157, 0.1716, 0.4893], ["O", 0.6682, 0.8167, 0.2339], ["O", 0.5644, 0.3356, 0.099], ["O", 0.9851, 0.6467, 0.8219], ["Tm", 0.2535, 0.5121, 0.0974], ["Tm", 0.436, 0.1966, 0.0935], ["O", 0.5479, 0.6887, 0.548], ["Tm", 0.7318, 0.9979, 0.217], ["O", 0.5136, 0.3989, 0.3745], ["Ga", 0.925, 0.2705, 0.9166], ["O", 0.8092, 0.617, 0.6248], ["O", 0.2421, 0.1102, 0.0763], ["Ga", 0.8795, 0.8787, 0.4829], ["O", 0.2865, 0.9761, 0.6021], ["O", 0.3595, 0.7574, 0.3168], ["Tm", 0.6858, 0.7118, 0.4114], ["O", 0.2752, 0.7119, 0.5465], ["O", 0.2343, 0.3735, 0.7651], ["O", 0.009, 0.5218, 0.3187], ["O", 0.0843, 0.4894, 0.5726], ["O", 0.8742, 0.7439, 0.3885], ["O", 0.1999, 0.8809, 0.8754], ["Tm", 0.4269, 0.5994, 0.4221], ["O", 0.3337, 0.853, 0.0718], ["O", 0.113, 0.7481, 0.3647], ["O", 0.8999, 0.6662, 0.0576], ["O", 0.7296, 0.1955, 0.5739], ["O", 0.605, 0.0897, 0.1104], ["Tm", 0.8514, 0.5282, 0.9237], ["Tm", 0.3804, 0.7294, 0.9007], ["Tm", 0.983, 0.6973, 0.2288], ["Tm", 0.7275, 0.2462, 0.0806], ["O", 0.3668, 0.219, 0.6049], ["Tm", 0.5204, 0.4617, 0.9572], ["Tm", 0.1714, 0.1759, 0.2476], ["O", 0.0021, 0.8886, 0.5923], ["Tm", 0.7233, 0.7384, 0.041], ["O", 0.8106, 0.0142, 0.4125], ["Tm", 0.9468, 0.3506, 0.2353], ["O", 0.8763, 0.3686, 0.048], ["O", 0.2969, 0.4936, 0.2893], ["Tm", 0.1768, 0.298, 0.5935], ["Tm", 0.6438, 0.5877, 0.7094], ["O", 0.9653, 0.8997, 0.8548], ["Tm", 0.2158, 0.8402, 0.2201], ["O", 0.2271, 0.2625, 0.4139], ["O", 0.6701, 0.5542, 0.0606], ["O", 0.1453, 0.6677, 0.1359], ["O", 0.7568, 0.855, 0.5901], ["O", 0.7435, 0.698, 0.8489], ["O", 0.5015, 0.984, 0.5007], ["Tm", 0.4045, 0.0856, 0.748], ["O", 0.4179, 0.6019, 0.0593], ["O", 0.7845, 0.1976, 0.8915], ["O", 0.3415, 0.3551, 0.0157], ["Tm", 0.6639, 0.2694, 0.755], ["Tm", 0.3523, 0.0936, 0.4521], ["Ga", 0.2859, 0.9877, 0.9714], ["O", 0.0513, 0.158, 0.6221], ["Tm", 0.1649, 0.8678, 0.5017], ["O", 0.04, 0.8796, 0.1247], ["O", 0.0099, 0.1994, 0.3313], ["Tm", 0.4208, 0.8278, 0.5968]]}, "run_times": ["r²SCAN and HSE06 on the channel's crystal in our DFT code (4 atoms): 11 s on 16 vCPUs (Intel Xeon).", "melt, quench and vibrations of the glass with PET-MAD, 6 runs (100 atoms): 1,895 to 3,968 s each on 4 vCPUs (AMD EPYC).", "r²SCAN relaxation of the glass in our DFT code, 6 runs (100 atoms): 242 to 997 s each on 16 vCPUs (AMD EPYC, Intel Xeon).", "levels of the glass in our DFT code, once with HSE06 and twice with dielectric-dependent PBE0, 6 runs (100 atoms): 244 to 625 s each on 16 vCPUs (AMD EPYC, Intel Xeon).", "melt and quench of the insulator on the channel with PET-MAD, 10 runs (282 atoms): 1,004 to 2,566 s each on 16 vCPUs (AMD EPYC, Intel Xeon).", "r²SCAN relaxation of the stack in our DFT code, 10 runs (372 atoms): 448 to 1,087 s each on 16 vCPUs (AMD EPYC, Intel Xeon)."]}